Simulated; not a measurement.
{"formula": "LaPt5", "space_group": "P6/mmm", "property": "surface energy and work function", "of": {"face": "(1 0 -1 0)", "terminations": ["Pt, with 2 Pt at 0.78 Å beneath it as cut", "LaPt, with Pt at 1.57 Å beneath it as cut"]}, "method": {"name": "r²SCAN on a slab", "program": "dft", "known_error": "In our r²SCAN tests, work functions were 0.2 eV too low on average and up to 0.7 (37 faces of 16 crystals), and five elements' mean surface energies within 21% of measurement; compounds' are untested."}, "notes": ["The surface stress is rough: in our test on one face of a metal, it went from 0.8 to 1.9 N/m with the mesh and the thickness.", "The cut breaks 29.3 La–Pt (3.13 to 3.49 Å) and 21.0 Pt–Pt (2.70 to 3.13 Å) bonds per nm², for the two new faces together.", "The slab's two sides differ, so its energy and stress are their means, and any pair of numbers is in the order of the terminations.", "The slab is bare and stoichiometric. A learned potential (PET-OMat) chose its cut and starting positions, from which r²SCAN relaxed it, with its middle held. A reconstruction may have been missed, and no other thickness was tried.", "The values leave out spin–orbit coupling."], "values": {"mean_surface_energy_J_per_m2": 1.71, "work_function_eV": [5.49, 3.5], "mean_tensile_surface_stress_averaged_over_directions_N_per_m": 0.3, "outer_atoms_move_out_from_slab_middle_A": [{"Pt": -0.43}, {"La": -0.27, "Pt": 0.04}]}, "structure": {"cell": {"a": 5.424, "c": 4.398}, "sites": [["La", "1a", 0, 0, 0], ["Pt", "2c", "1/3", "2/3", 0], ["Pt", "3g", 0.5, 0, 0.5]], "relaxed_in": "r²SCAN", "starting_structure": "a measured one from the Crystallography Open Database", "slab": {"atoms": 18, "thickness_A": 14.1, "surface_cell": {"a": 4.4, "b": 5.42, "gamma": 90.0}}}, "ground_state": {"method": "r²SCAN", "program": "dft", "energy_above_hull_meV_per_atom": 0, "magnetic_order": "none"}, "notes_on_the_results": {"notes": ["Another cut of this face gives 1.82 J/m²."]}, "run_times": {"this_property": ["The learned potential PET-OMat, first guess at the structure, which DFT may not use (6 atoms): 7 s on 4 vCPUs (AMD EPYC).", "The learned potential PET-OMat, screening and relaxations of candidate slabs, 4 runs (at most 112 atoms): from 45 s (1 face) to 2.8 min (12 faces) on 16 vCPUs, summing to 5.2 min.", "r²SCAN relaxation in a fixed cell, 6 runs (cell with vacuum): from 27 s (24 atoms, 49 k-points, 5 steps) to 3.6 min (60 atoms, 21 k-points, 7 steps) on 16 vCPUs (AMD EPYC), summing to 10 min.", "r²SCAN single point, 7 runs: from 21 s (24 atoms, 100 k-points, cell with vacuum) to 2.8 min (60 atoms, 48 k-points, cell with vacuum) on 16 vCPUs (AMD EPYC), summing to 9.6 min.", "r²SCAN single point (6 atoms, 2,100 k-points): 60 s on 4 vCPUs (AMD EPYC).", "r²SCAN single point, 4 runs: from 23 s (6 atoms, 1,500 k-points) to 78 s (12 atoms, 980 k-points) on 4 vCPUs (Intel Xeon), summing to 3.6 min.", "Together these used 6.9 vCPU-hours.", "These runs were for 6 cuts of its faces together."]}}